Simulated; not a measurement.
{"formula": "MgS2O7", "space_group": "P-1", "property": "electric field gradients and quadrupole couplings", "method": {"name": "r²SCAN", "program": "dft", "known_error": "In our tests on 74 crystals, 83 quadrupole couplings of various elements lay typically 10% from the measured ones, and within 25% four times in five, though small ones can be far off."}, "notes": ["The gradients are for atoms at rest. Vzz is the tensor's principal value of largest size. A coupling is the size of eQVzz/h, for the isotope's tabulated quadrupole moment Q (Stone, IAEA, INDC(NDS)-0833, 2021). A site's number counts its element's sites in the structure's order.", "The remaining notes are on the crystal's structure and ground state.", "The gap in r²SCAN is typically 20 to 30% too narrow, by our tests."], "caution": "Some of these results are doubtful; see the notes after them.", "values": {"sites": {"Mg1": {"Vzz_1e21_V_per_m2": 0.22, "asymmetry": 0.47, "Vzz_axis": "at 88° to its shortest bond (to O)", "isotope": "25Mg", "quadrupole_coupling_size_MHz": 1.07, "highest_NQR_line_MHz": 0.308}, "Mg2": {"Vzz_1e21_V_per_m2": -0.6, "asymmetry": 0.59, "Vzz_axis": "at 41° to its shortest bond (to O)", "isotope": "25Mg", "quadrupole_coupling_size_MHz": 2.9, "highest_NQR_line_MHz": 0.82}, "S1": {"Vzz_1e21_V_per_m2": 7.39, "asymmetry": 0.11, "isotope": "33S", "quadrupole_coupling_size_MHz": 12.4, "highest_NQR_line_MHz": 6.22}, "S2": {"Vzz_1e21_V_per_m2": 7.51, "asymmetry": 0.11, "isotope": "33S", "quadrupole_coupling_size_MHz": 12.6, "highest_NQR_line_MHz": 6.31}, "O1": {"Vzz_1e21_V_per_m2": 13.6, "asymmetry": 0.23, "isotope": "17O", "quadrupole_coupling_size_MHz": 8.41, "highest_NQR_line_MHz": 2.5}, "O2": {"Vzz_1e21_V_per_m2": 13.4, "asymmetry": 0.24, "isotope": "17O", "quadrupole_coupling_size_MHz": 8.3, "highest_NQR_line_MHz": 2.46}, "O3": {"Vzz_1e21_V_per_m2": 13.4, "asymmetry": 0.14, "isotope": "17O", "quadrupole_coupling_size_MHz": 8.3, "highest_NQR_line_MHz": 2.48}, "O4": {"Vzz_1e21_V_per_m2": 17.1, "asymmetry": 0.82, "isotope": "17O", "quadrupole_coupling_size_MHz": 10.6, "highest_NQR_line_MHz": 2.88}, "O5": {"Vzz_1e21_V_per_m2": 13.6, "asymmetry": 0.17, "isotope": "17O", "quadrupole_coupling_size_MHz": 8.39, "highest_NQR_line_MHz": 2.5}, "O6": {"Vzz_1e21_V_per_m2": 13.5, "asymmetry": 0.24, "isotope": "17O", "quadrupole_coupling_size_MHz": 8.35, "highest_NQR_line_MHz": 2.48}, "O7": {"Vzz_1e21_V_per_m2": 13.4, "asymmetry": 0.24, "isotope": "17O", "quadrupole_coupling_size_MHz": 8.32, "highest_NQR_line_MHz": 2.47}}}, "structure": {"cell": {"a": 4.911, "b": 6.982, "c": 8.237, "alpha": 92.44, "beta": 94.7, "gamma": 105.99}, "sites": [["Mg", "1a", 0, 0, 0], ["Mg", "1h", 0.5, 0.5, 0.5], ["S", "2i", 0.0043, 0.643, 0.2662], ["S", "2i", 0.3685, 0.7505, 0.811], ["O", "2i", 0.0884, 0.8077, 0.1646], ["O", "2i", 0.1578, 0.3212, 0.6025], ["O", "2i", 0.1584, 0.8591, 0.8199], ["O", "2i", 0.2169, 0.5243, 0.8622], ["O", "2i", 0.2328, 0.558, 0.3148], ["O", "2i", 0.3974, 0.1893, 0.063], ["O", "2i", 0.4467, 0.7294, 0.647]], "relaxed_in": "r²SCAN", "starting_structure": "a calculated one from the Materials Project"}, "ground_state": {"method": "r²SCAN", "program": "dft", "energy_above_hull_meV_per_atom": 0, "magnetic_order": "none"}, "notes_on_the_results": {"notes": ["Where the asymmetry is near 1, Vzz's sign and axis say little."]}, "run_times": {"this_property": ["r²SCAN single point with electric field gradients (20 atoms, 160 k-points): 6 s on 16 vCPUs (AMD EPYC)."]}}